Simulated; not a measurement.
{"material": "amorphous Ta₀.₆Ge₀.₄O₂.₃ on Ge₇Sn", "family": "amorphous insulators on silicon, germanium and other cubic channels", "design": {"channel": "Ge7Sn", "host": "Ta", "guest": "Ge", "share": 0.4, "nitrogen": 0}, "what": "one cell of amorphous Ta₀.₆Ge₀.₄O₂.₃", "formula": "Ta18Ge12O69", "method": "Quenched from the melt with the learned potential PET-MAD, which also gave the vibrations, and relaxed with its cell in r²SCAN (our DFT code). The gap with vibrations is from one snapshot, so its difference from the gap at rest is noisy. A gap is at Γ. It passes over one filled level for every 20 anions, and up to as many empty ones that are spread over fewer than ten atoms. The optical permittivity is from r²SCAN in VASP.", "check_against_measurements": {"summary": "This method failed its check, against internal photoemission from one group on 12 channels and photoemission from seven groups on silicon. Between channels, a change in the insulator's conduction edge over the channel's valence edge was 0.68 eV off (root mean square), where 0.5 was allowed and predicting no change gives 0.70. A change of insulator was 0.69 eV off for electrons, against 0.64, and 0.87 for holes, against 0.92. Without silica, both were about twice as far off as predicting no change. Against internal photoemission, the conduction edges of insulators other than silica lay 0.5 eV too low on silicon, on average, and 0.5 eV too high on germanium. Barriers for holes were 0.7 eV too high on average, and Al₂O₃'s and HfO₂'s on silicon 0.9 to 2.3 eV too high. Nine of the alloy channels weren't compared, SiGe among them. The channel's gap, which the barrier for electrons subtracts, is unchecked, as are the density, the permittivity and the bonds.", "properties": {}}, "caveats": ["By our own rule, a cell is partly crystallised if its cations' strongest Bragg peak is over half a perfect crystal's. Glassy ones have 0.15 to 0.4 of it, and some lie between.", "The hybrid's gaps of these glasses can miss those of real films by about 2 eV either way. Silica's is 9.9 eV against a measured 8.9 (Afanas'ev and Stesmans, 2000)."], "quench_ps": 13.8, "partly_crystallised": false, "density_g_cm3": 5.228, "optical_permittivity_zz": 3.199, "gap_ev": {"r2scan": 4.08, "hse06": 5.194, "dielectric_dependent_pbe0": 6.575, "dielectric_dependent_pbe0_with_vibrations": 6.577}, "cations": {"Ge": {"anions_around": 4.0, "median_bond_angstrom": 1.747}, "Ta": {"anions_around": 5.222, "median_bond_angstrom": 1.93}}, "largest_force_left_ev_angstrom": 0.06, "structure_from_learned_potential": {"lattice_angstrom": [[11.808, 0.0, 0.0], [0.0, 11.808, 0.0], [0.0, 0.0, 11.808]], "sites_fractional": [["Ge", 0.082, 0.6243, 0.4209], ["O", 0.8763, 0.9138, 0.0011], ["O", 0.5117, 0.4261, 0.9789], ["O", 0.4555, 0.2851, 0.7238], ["Ge", 0.6361, 0.3551, 0.0066], ["Ta", 0.5871, 0.4338, 0.2564], ["Ta", 0.3027, 0.9423, 0.8224], ["Ta", 0.3562, 0.6893, 0.3814], ["O", 0.661, 0.336, 0.1516], ["O", 0.5868, 0.011, 0.7742], ["O", 0.0788, 0.3989, 0.6591], ["Ta", 0.4623, 0.5811, 0.005], ["O", 0.8756, 0.4589, 0.5572], ["O", 0.9761, 0.7262, 0.1189], ["O", 0.2401, 0.223, 0.6196], ["Ta", 0.8384, 0.7722, 0.0645], ["Ta", 0.4817, 0.4688, 0.5293], ["O", 0.3241, 0.9791, 0.6624], ["Ge", 0.21, 0.2271, 0.2039], ["O", 0.7643, 0.6583, 0.5155], ["O", 0.7902, 0.552, 0.749], ["O", 0.9276, 0.387, 0.8271], ["O", 0.2307, 0.2761, 0.8477], ["O", 0.2905, 0.1549, 0.3047], ["O", 0.8991, 0.4024, 0.1547], ["Ge", 0.748, 0.5076, 0.4975], ["O", 0.3168, 0.5526, 0.3087], ["O", 0.8377, 0.2356, 0.9839], ["Ta", 0.3655, 0.6641, 0.733], ["Ge", 0.2931, 0.8888, 0.552], ["Ge", 0.8005, 0.0225, 0.4126], ["O", 0.3707, 0.7614, 0.5394], ["O", 0.6373, 0.4538, 0.579], ["O", 0.0174, 0.6165, 0.7451], ["Ge", 0.0392, 0.1466, 0.3608], ["Ge", 0.249, 0.0123, 0.3232], ["O", 0.0677, 0.3062, 0.9979], ["Ta", 0.551, 0.174, 0.7967], ["O", 0.8592, 0.8859, 0.4367], ["O", 0.545, 0.5556, 0.1669], ["Ta", 0.8577, 0.0744, 0.9707], ["O", 0.0131, 0.0936, 0.9833], ["O", 0.5926, 0.6206, 0.9066], ["O", 0.7569, 0.071, 0.5435], ["O", 0.7393, 0.0664, 0.085], ["O", 0.1748, 0.8348, 0.8056], ["Ta", 0.9265, 0.376, 0.9942], ["O", 0.7306, 0.8392, 0.1673], ["O", 0.5221, 0.3836, 0.4005], ["O", 0.8278, 0.0468, 0.8126], ["O", 0.3913, 0.106, 0.8141], ["O", 0.4096, 0.7815, 0.2697], ["Ta", 0.9389, 0.4858, 0.7067], ["O", 0.3542, 0.9315, 0.9776], ["O", 0.2208, 0.6481, 0.6719], ["Ta", 0.8516, 0.7832, 0.5579], ["Ge", 0.3271, 0.4531, 0.2008], ["O", 0.9768, 0.532, 0.0089], ["O", 0.8057, 0.6986, 0.9266], ["O", 0.2716, 0.9409, 0.1957], ["O", 0.7159, 0.4832, 0.3538], ["O", 0.0881, 0.256, 0.448], ["O", 0.1109, 0.0171, 0.3802], ["O", 0.6737, 0.1876, 0.7021], ["O", 0.7895, 0.6217, 0.1453], ["O", 0.8952, 0.1226, 0.3631], ["Ta", 0.0936, 0.7568, 0.6917], ["O", 0.1355, 0.4941, 0.4631], ["Ge", 0.7299, 0.5803, 0.8795], ["Ge", 0.6757, 0.9743, 0.1795], ["O", 0.4476, 0.7395, 0.0549], ["Ta", 0.4037, 0.8753, 0.1225], ["O", 0.9452, 0.8246, 0.6841], ["Ta", 0.7246, 0.0225, 0.6943], ["O", 0.3296, 0.4132, 0.5476], ["O", 0.2038, 0.372, 0.2149], ["O", 0.1952, 0.7162, 0.3904], ["Ta", 0.9305, 0.5622, 0.1632], ["O", 0.4815, 0.6004, 0.441], ["O", 0.7378, 0.8695, 0.6399], ["Ta", 0.1527, 0.1763, 0.9493], ["O", 0.1516, 0.8529, 0.5754], ["O", 0.4687, 0.5714, 0.6637], ["O", 0.4409, 0.362, 0.2086], ["O", 0.608, 0.2268, 0.9338], ["O", 0.0688, 0.1841, 0.2205], ["O", 0.4008, 0.8112, 0.7803], ["O", 0.9995, 0.6927, 0.527], ["Ge", 0.3182, 0.2227, 0.7414], ["O", 0.1848, 0.0522, 0.8512], ["O", 0.3253, 0.5298, 0.0769], ["Ta", 0.1724, 0.3579, 0.5422], ["O", 0.6861, 0.0178, 0.3206], ["O", 0.7492, 0.4455, 0.9573], ["O", 0.5291, 0.9661, 0.1503], ["O", 0.3632, 0.597, 0.875], ["O", 0.2514, 0.1701, 0.0717], ["O", 0.3339, 0.9524, 0.4256], ["O", 0.995, 0.5906, 0.308]]}, "structure_after_r2scan": {"lattice_angstrom": [[11.872, -0.237, -0.167], [-0.237, 11.803, -0.157], [-0.167, -0.157, 11.87]], "sites_fractional": [["Ge", 0.0798, 0.6205, 0.4271], ["O", 0.8815, 0.9115, 0.012], ["O", 0.5081, 0.4258, 0.9704], ["O", 0.4597, 0.2855, 0.7212], ["Ge", 0.6303, 0.359, 0.0039], ["Ta", 0.5808, 0.4381, 0.2507], ["Ta", 0.305, 0.9483, 0.8244], ["Ta", 0.3538, 0.6944, 0.3794], ["O", 0.6542, 0.3409, 0.1478], ["O", 0.5795, 0.014, 0.7559], ["O", 0.071, 0.3977, 0.658], ["Ta", 0.4621, 0.5826, 0.9964], ["O", 0.8671, 0.4541, 0.5571], ["O", 0.9774, 0.7261, 0.1315], ["O", 0.236, 0.2296, 0.6289], ["Ta", 0.8425, 0.769, 0.0706], ["Ta", 0.477, 0.4793, 0.5255], ["O", 0.3184, 0.9834, 0.6645], ["Ge", 0.2113, 0.2262, 0.2071], ["O", 0.7621, 0.6556, 0.5185], ["O", 0.7891, 0.5463, 0.7509], ["O", 0.9242, 0.3836, 0.8263], ["O", 0.2423, 0.28, 0.8567], ["O", 0.2907, 0.1559, 0.3082], ["O", 0.8989, 0.3985, 0.1504], ["Ge", 0.7433, 0.5052, 0.4974], ["O", 0.3166, 0.5595, 0.2963], ["O", 0.8419, 0.2292, 0.9817], ["Ta", 0.3666, 0.6751, 0.7244], ["Ge", 0.2868, 0.8901, 0.553], ["Ge", 0.8051, 0.0182, 0.4179], ["O", 0.3657, 0.766, 0.5442], ["O", 0.6298, 0.4569, 0.5763], ["O", 0.017, 0.6125, 0.748], ["Ge", 0.0427, 0.1405, 0.3578], ["Ge", 0.2495, 0.0108, 0.3215], ["O", 0.0705, 0.3078, 0.9941], ["Ta", 0.5547, 0.1774, 0.7895], ["O", 0.8648, 0.8857, 0.4439], ["O", 0.5445, 0.5581, 0.1635], ["Ta", 0.8605, 0.0688, 0.9754], ["O", 0.0161, 0.093, 0.9807], ["O", 0.5995, 0.6196, 0.9114], ["O", 0.7628, 0.0724, 0.5458], ["O", 0.746, 0.0626, 0.0913], ["O", 0.1779, 0.8354, 0.8055], ["Ta", 0.9299, 0.3722, 0.9916], ["O", 0.7306, 0.8334, 0.1656], ["O", 0.5082, 0.3984, 0.3928], ["O", 0.8207, 0.0373, 0.8195], ["O", 0.3937, 0.1106, 0.8171], ["O", 0.4077, 0.787, 0.2709], ["Ta", 0.9345, 0.4809, 0.7074], ["O", 0.3571, 0.9331, 0.9791], ["O", 0.218, 0.6478, 0.6696], ["Ta", 0.8516, 0.7831, 0.5622], ["Ge", 0.3257, 0.4557, 0.1905], ["O", 0.9799, 0.5309, 0.013], ["O", 0.8143, 0.695, 0.9297], ["O", 0.2749, 0.9413, 0.1942], ["O", 0.7122, 0.4824, 0.3532], ["O", 0.0938, 0.2514, 0.4482], ["O", 0.111, 0.0119, 0.372], ["O", 0.6837, 0.1905, 0.7071], ["O", 0.7904, 0.6153, 0.1422], ["O", 0.8992, 0.1169, 0.3642], ["Ta", 0.0929, 0.7527, 0.6922], ["O", 0.1335, 0.4924, 0.467], ["Ge", 0.733, 0.5759, 0.8812], ["Ge", 0.6813, 0.9689, 0.1813], ["O", 0.4461, 0.7388, 0.0551], ["Ta", 0.4043, 0.875, 0.1224], ["O", 0.9459, 0.8184, 0.6908], ["Ta", 0.7227, 0.0236, 0.6927], ["O", 0.3277, 0.4192, 0.5503], ["O", 0.2038, 0.3716, 0.2124], ["O", 0.1932, 0.712, 0.392], ["Ta", 0.9301, 0.5594, 0.1647], ["O", 0.4771, 0.6125, 0.4418], ["O", 0.7404, 0.8704, 0.6371], ["Ta", 0.1557, 0.1791, 0.9497], ["O", 0.1467, 0.85, 0.5767], ["O", 0.4715, 0.5873, 0.6591], ["O", 0.4348, 0.363, 0.1977], ["O", 0.608, 0.2267, 0.9318], ["O", 0.0695, 0.1809, 0.2204], ["O", 0.4031, 0.8217, 0.7807], ["O", 0.9983, 0.6871, 0.5312], ["Ge", 0.321, 0.2261, 0.7477], ["O", 0.1876, 0.0544, 0.8528], ["O", 0.3262, 0.5255, 0.0647], ["Ta", 0.1698, 0.3595, 0.5477], ["O", 0.69, 0.0078, 0.3245], ["O", 0.7488, 0.4419, 0.9552], ["O", 0.5345, 0.9635, 0.1518], ["O", 0.3696, 0.6033, 0.8643], ["O", 0.2509, 0.1711, 0.0751], ["O", 0.3283, 0.9523, 0.4283], ["O", 0.9906, 0.5837, 0.3136]]}, "run_times": ["r²SCAN and HSE06 on the channel's crystal in our DFT code (8 atoms): 55 s on 16 vCPUs (Intel Xeon).", "melt, quench and vibrations of the glass with PET-MAD, 6 runs (99 atoms): 1,919 to 2,270 s each on 4 vCPUs (AMD EPYC).", "r²SCAN relaxation of the glass in our DFT code, 6 runs (99 atoms): 188 to 647 s each on 16 vCPUs (AMD EPYC, Intel Xeon).", "levels of the glass in our DFT code, once with HSE06 and twice with dielectric-dependent PBE0, 6 runs (99 atoms): 262 to 554 s each on 16 vCPUs (AMD EPYC, Intel Xeon).", "melt and quench of the insulator on the channel with PET-MAD, 10 runs (236 atoms): 943 to 2,029 s each on 16 vCPUs (AMD EPYC).", "r²SCAN relaxation of the stack in our DFT code, 10 runs (236 atoms): 318 to 1,312 s each on 16 vCPUs (AMD EPYC, Intel Xeon)."]}